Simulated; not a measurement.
{"formula": "NaTl", "space_group": "Fd-3m", "property": "optical response and colour of a metal", "method": {"name": "r²SCAN", "program": "our DFT code", "known_error": "In our tests on 21 metals, its reflectance near 633 nm missed the measured one by 4 percentage points in the median, but by 19 to 28 in copper, TiN and AuAl₂, and in an earlier test by 38 in VN."}, "notes": ["The spectrum is that of independent particles, without local fields or spin–orbit coupling. The free electrons' damping isn't calculated, but taken as 0.1 eV. The transitions between bands are smeared by 0.1 eV, and their lifetimes, which would smooth peaks and dips, are left out.", "A reflectance is a flat surface's at normal incidence, and the colour is that of its mirror reflection in daylight. They and ε are means over polarisations. The film is free-standing and has that mean ε, and the sunlight is AM1.5G. The sphere is far smaller than the wavelength, and a value for a range is a mean over photon energy. The dip is the lowest clear local minimum from 390 to 750 nm, and its place is only rough.", "The lowest plasmon is taken as the first energy at which ε₁ rises through zero with an ε₂ under 2, or under 5 if that zero is sharp. The strongest peak of energy loss can lie far higher. Over 8 eV ε₁ often grazes zero, so the plasmon can be many eV wide, and another zero could have counted. Its energy hasn't been tested against measurement."], "caution": "The crystal's structure or ground state is in some doubt; see the notes after the results.", "values": {"unscreened_plasma_energy_of_free_electrons_eV": 3.66, "lowest_plasmon_eV": 9.62, "interband_onset_eV": null, "reflectance_percent": {"450 nm": 64, "550 nm": 69, "633 nm": 74, "650 nm": 75}, "permittivity_at_633_nm": {"ε1": -20, "ε2": 26}, "dip_in_reflectance": {"wavelength_nm": 470, "reflectance_percent": 61}, "interband_ε2": {"0.5 eV": 36, "0.75 eV": 28, "1 eV": 24, "1.25 eV": 30, "1.5 eV": 36, "2 eV": 23, "3 eV": 8.6, "5 eV": 2.4}, "plasmonic_quality_−ε1/ε2_at_633_nm": 0.78, "colour_CIELAB": {"L*": 87, "a*": 2, "b*": 4, "C*": 4}, "sunlight_absorbed_by_an_opaque_piece_percent": 35, "daylight_through_a_10_nm_film_percent": 21, "absorption_of_a_small_sphere_in_water_um2_per_um3": {"400 to 700 nm": 13, "700 to 1350 nm": 3.5}, "mean_interband_ε2_from_800_to_2500_nm": 30}, "structure": {"origin_choice": 2, "cell": {"a": 7.489}, "sites": [["Na", "8a", 0.125, 0.125, 0.125], ["Tl", "8b", 0.375, 0.375, 0.375]], "relaxed_in": "r²SCAN", "starting_structure": "a measured one from the Crystallography Open Database"}, "ground_state": {"method": "r²SCAN", "program": "our DFT code", "energy_above_hull_meV_per_atom": 0, "magnetic_order": "none"}, "notes_on_the_results": {"notes": ["The mean ε₁ first rises through zero at 0.80 eV, but with an ε₂ of 29 that is too damped to count as a plasmon. The lowest zero that is sharp, or has little loss, is the plasmon at 9.62 eV.", "Up to 8 eV, the mean ε₂ of the transitions between bands has a local peak of 53 at 1.7 eV. It is already over 1 at 0.3 eV, the lowest energy that is looked at, so no onset is given. A clear window, in which it stays under 1 just above the plasmon, is looked for only where the plasmon lies under 5 eV.", "Between 0.5 and 5 eV, a small sphere of it in water absorbs with its most prominent peak at 2.60 eV, where its cross-section for each volume is 19 μm² per μm³ and ε is −7.9 + 13i. By 5 eV that cross-section has risen further, to 216. The sphere's plasmon needs ε₁ near −3.5 and a small ε₂.", "The remaining notes are on the crystal's structure and ground state.", "Only estimates put some other structures of this formula higher, so one may still be lower. They rest partly on a stored DFT result in VASP's r²SCAN, shifted by a fit to the scale of our DFT code's r²SCAN, and partly on structures that a learned potential relaxed, and DFT didn't.", "Spin–orbit coupling takes the ground state's density of states at the Fermi level from 0.26 to 0.18 per eV per atom."]}, "run_times": {"this_property": ["Our DFT code, r²SCAN single point with independent-particle optics (4 atoms, 8×8×8 k-mesh, 30 empty bands): 28 s on 4 vCPUs (AMD EPYC)."]}}